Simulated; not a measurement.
{"formula": "LiURuO6", "space_group": "P-31c", "property": "Bader charges", "method": {"name": "r²SCAN, with Bader's analysis of the density", "program": "our DFT code", "known_error": "In our tests on over 100 crystals, our DFT code's and VASP's mean charges of an element differed by 0.01 e in the median, and by about 0.3 e at most, in perchlorates, where our DFT code's match a calculation with all the electrons."}, "notes": ["A Bader charge is not an oxidation state: in a salt it's usually smaller, and in an alloy it also counts how the atoms share the space.", "Our own script averages the atoms' charges, and gives any maximum of the density on a bond between two like atoms of a non-metal or metalloid to those atoms.", "The values leave out spin–orbit coupling.", "The remaining notes are on the crystal's structure and ground state.", "The magnetic orders were compared without spin–orbit coupling, which is strong on Ru, and can change which is lowest.", "r²SCAN can choose the wrong magnetic order, or give one to a crystal that really has none."], "caution": "The crystal's structure or ground state is in some doubt; see the notes after the results.", "values": {"mean_charges_e": {"Li": 0.91, "U": 3.05, "Ru": 2.19, "O": -1.02}, "mean_basin_volumes_Å3": {"Li": 2.9, "U": 14.2, "Ru": 9.7, "O": 12.6}}, "structure": {"cell": {"a": 5.038, "c": 9.309}, "sites": [["Li", "2c", "1/3", "2/3", 0.25], ["U", "2b", 0, 0, 0], ["Ru", "2d", "2/3", "1/3", 0.25], ["O", "12i", 0.0228, 0.3477, 0.6307]], "relaxed_in": "r²SCAN", "starting_structure": "a calculated one from the Alexandria database"}, "ground_state": {"method": "r²SCAN", "program": "our DFT code", "energy_above_hull_meV_per_atom": 29, "magnetic_order": "antiferromagnetic"}, "notes_on_the_results": {"notes": ["The remaining notes are on the crystal's structure and ground state.", "Without a U, the gap in r²SCAN of a compound with moments on an open d shell can be several times too narrow."]}, "run_times": {"this_property": ["Our DFT code, r²SCAN single point with Bader charges (18 atoms, 256 k-points, spin-polarised): 36 s on 16 vCPUs (Intel Xeon)."]}}